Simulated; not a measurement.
{"formula": "Ag2Ti2P2S11", "space_group": "Pnma", "property": "surface energy and band edges", "of": {"face": "(0 0 1)", "termination": "2 S, with 2 Ag at 0.79 Å beneath it as cut"}, "method": {"name": "r²SCAN+rVV10 on a slab, with HSE06 for the band edges that are marked so", "program": "dft", "known_error": "In our tests on ten faces, ionisation energies were on average 0.4 eV off in HSE06 and 0.8 in r²SCAN, and up to 1.1 and 1.7 too low (MgO), and seven faces' affinities 0.3 and 0.4 eV off on average, and up to 0.9 and 1.2; the surface energy is untested."}, "notes": ["The band edges are the crystal's own, and leave out the face's states in the gap.", "Layers, chains or molecules can stay where the learned potential left them, with forces under the limit, so the outer atoms' moves are unsure.", "The cut breaks 6.9 Ag–S (2.65 Å) bonds per nm², for the two new faces together.", "The slab is bare and stoichiometric. A learned potential (PET-OMat) chose its cut and starting positions, from which r²SCAN+rVV10 relaxed it, with its middle held. A reconstruction may have been missed.", "The remaining notes are on the crystal's structure and ground state.", "r²SCAN+rVV10 puts Cu's and Ag's filled d levels too high, so such a compound's gap is typically 0.6 to 1.1 eV too narrow, and can close."], "values": {"surface_energy_J_per_m2": 0.25, "ionisation_energy_eV": 5.8, "electron_affinity_eV": 5.0, "ionisation_energy_hse06_eV": 6.23, "electron_affinity_hse06_eV": 4.64, "gap_at_face_eV": 0.61, "filled_surface_states_above_valence_top_eV": 0.19, "tensile_surface_stress_averaged_over_directions_N_per_m": -0.7, "outer_atoms_move_out_from_slab_middle_A": {"S": 0.03}}, "structure": {"cell": {"a": 8.496, "b": 6.83, "c": 24.084}, "sites": [["Ag", "4c", 0.0997, 0.25, 0.1942], ["Ag", "4c", 0.1082, 0.25, 0.6928], ["Ti", "8d", 0.2446, 0.5044, 0.9218], ["P", "4c", 0.0012, 0.25, 0.847], ["P", "4c", 0.4954, 0.25, 0.1509], ["S", "4c", 0.1404, 0.25, 0.4842], ["S", "4c", 0.2394, 0.25, 0.343], ["S", "4c", 0.2448, 0.25, 0.8453], ["S", "4c", 0.259, 0.25, 0.9848], ["S", "4c", 0.3799, 0.25, 0.4824], ["S", "4c", 0.3872, 0.25, 0.2254], ["S", "4c", 0.3945, 0.25, 0.7272], ["S", "8d", 0.0399, 0.5035, 0.1068], ["S", "8d", 0.043, 0.0037, 0.6075]], "relaxed_in": "r²SCAN+rVV10", "starting_structure": "a calculated one from the Materials Project", "slab": {"atoms": 136, "thickness_A": 48.2, "surface_cell": {"a": 6.83, "b": 8.5, "gamma": 90.0}}}, "ground_state": {"method": "r²SCAN+rVV10", "program": "dft", "energy_above_hull_meV_per_atom": 0, "magnetic_order": "none"}, "notes_on_the_results": {"notes": ["Another cut of this face gives 0.19 J/m²."]}, "run_times": {"this_property": ["The learned potential PET-OMat, first guess at the structure, which DFT may not use (68 atoms): 19 s on 4 vCPUs (AMD EPYC).", "The learned potential PET-OMat, screening and relaxations of candidate slabs, 6 runs: from 11 s (at most 128 atoms) to 15 min (at most 200 atoms, 7 faces) on 16 vCPUs, summing to 30 min.", "r²SCAN+rVV10 relaxation in a fixed cell, 10 runs (cell with vacuum): from 46 s (68 atoms, 12 k-points, 6 steps) to 5.3 min (204 atoms, 4 k-points, 7 steps) on 16 vCPUs, summing to 26 min.", "r²SCAN+rVV10 single point, 16 runs: from 10 s (68 atoms, 6 k-points, cell with vacuum) to 4.0 min (204 atoms, 10 k-points, cell with vacuum) on 16 vCPUs, summing to 26 min.", "r²SCAN+rVV10 single point with band energies, 6 runs: from 20 s (68 atoms, 12 k-points, bands at 1 k-point) to 7.3 min (204 atoms, 10 k-points, bands at 10 k-points, cell with vacuum) on 16 vCPUs (AMD EPYC), summing to 20 min.", "HSE06 single point with band energies (68 atoms, 4 k-points, bands at 3 k-points): 68 s on 32 vCPUs (AMD EPYC).", "HSE06 single point, 4 runs (cell with vacuum): from 2.9 min (68 atoms, 6 k-points) to 8.0 min (136 atoms, 3 k-points) on 16 vCPUs (AMD EPYC), summing to 22 min.", "Together these used 33 vCPU-hours.", "These runs were for 5 cuts of its faces together."]}}